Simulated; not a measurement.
{"material": "amorphous Cu₆₄Y₂₃Ti₁₃", "nominal_atomic_percent": {"Cu": 64.0, "Ti": 13.0, "Y": 23.0}, "how_its_cells_were_made": "The learned potential PET-MAD-S 1.6 cooled 6 melts of about 100 atoms (starting temperature 1600 to 1800 K) at 12 to 14 K/ps, with its pressure corrected to DFT's, to 45% of their starting temperature, and then to 300 K in a few ps. VASP, in r²SCAN at one k-point, without spin, then relaxed each glass's atoms and volume at 0 K. So fast a quench leaves more disorder than a real glass has, and the composition may really crystallise or unmix.", "cell": "Number 5 of 6. One cell's values scatter about the glass's.", "atoms_in_the_cell": {"Cu": 63, "Ti": 13, "Y": 23}, "structure": {"method": "A learned potential's quench, relaxed in r²SCAN by VASP.", "cubic_cell_side_angstrom": 11.845, "positions_angstrom": {"Cu": [[3.13, 3.99, 11.24], [9.13, 1.55, 6.47], [3.47, 1.61, 10.75], [6.83, 1.9, 2.98], [5.75, 6.44, 9.81], [11.78, 10.25, 1.89], [1.49, 6.35, 2.69], [11.38, 11.09, 8.08], [11.24, 9.18, 4.38], [5.79, 6.09, 0.89], [3.43, 1.03, 5.23], [5.69, 7.19, 7.35], [1.15, 3.65, 7.13], [0.87, 0.75, 9.98], [2.99, 7.99, 6.95], [7.9, 7.49, 1.6], [8.16, 0.19, 8.28], [1.44, 3.33, 9.69], [3.86, 6.33, 11.28], [3.22, 10.56, 6.17], [8.02, 2.17, 0.92], [5.11, 10.82, 4.7], [11.63, 0.12, 0.26], [10.8, 5.32, 6.62], [1.63, 8.58, 1.47], [7.35, 4.0, 4.17], [2.37, 1.72, 3.08], [7.03, 9.38, 5.19], [1.63, 7.43, 9.04], [7.1, 8.36, 9.42], [8.68, 8.58, 11.3], [8.66, 3.88, 10.52], [10.12, 11.13, 3.37], [7.66, 6.32, 11.23], [5.86, 1.03, 9.28], [6.79, 5.07, 8.2], [3.46, 3.46, 6.13], [10.09, 6.48, 11.59], [6.32, 8.52, 3.02], [10.74, 3.14, 5.84], [10.05, 4.74, 4.07], [8.07, 1.46, 10.49], [8.5, 4.09, 6.38], [7.43, 9.9, 1.21], [0.21, 0.72, 2.68], [7.98, 8.39, 7.23], [11.43, 4.84, 1.87], [4.66, 0.74, 3.06], [0.88, 10.09, 6.06], [4.17, 8.22, 9.16], [5.99, 3.76, 1.82], [8.72, 9.17, 3.36], [10.19, 2.1, 11.7], [0.23, 5.39, 8.77], [2.59, 8.52, 11.02], [4.49, 10.98, 10.09], [3.86, 2.47, 1.31], [1.42, 6.06, 6.51], [5.22, 3.12, 7.96], [9.28, 9.63, 8.87], [11.55, 6.6, 4.67], [11.0, 4.31, 11.0], [4.89, 10.26, 2.22]], "Ti": [[3.53, 5.03, 1.86], [4.46, 3.34, 3.84], [3.81, 7.77, 2.56], [4.73, 8.22, 5.13], [7.55, 10.73, 10.45], [7.25, 11.27, 3.3], [5.8, 5.99, 3.37], [10.08, 11.8, 10.1], [9.23, 11.53, 0.94], [1.83, 8.01, 4.63], [5.75, 4.81, 6.0], [7.65, 2.68, 8.32], [3.52, 5.87, 4.72]], "Y": [[6.29, 1.43, 5.77], [11.4, 8.06, 7.25], [3.44, 5.35, 8.42], [9.6, 2.01, 3.48], [2.54, 11.17, 0.3], [2.06, 10.16, 8.69], [0.45, 0.9, 5.73], [10.78, 2.62, 8.64], [11.42, 9.19, 10.95], [5.72, 10.24, 7.65], [8.49, 6.8, 5.1], [5.84, 3.77, 10.85], [9.17, 6.17, 8.89], [5.82, 0.59, 0.49], [8.62, 4.78, 1.54], [3.09, 1.42, 8.04], [1.05, 2.61, 0.67], [2.35, 10.74, 3.51], [10.76, 7.63, 2.16], [1.15, 6.12, 11.56], [9.36, 10.63, 6.08], [1.12, 4.0, 4.2], [5.39, 8.67, 11.71]]}}, "density": {"method": "The volume that VASP's r²SCAN gave after the learned potential's quench.", "known_error": "Against 31 measured amorphous metals it was 3% high on average, and its root-mean-square error in a change was 9%.", "g_per_cm3": 6.66}, "resistivity": {"method": "Calculated by the Kubo–Greenwood formula, in r²SCAN without spin, by our plane-wave PAW DFT code, at 500 eV on a shifted 3×3×3 mesh. The formula's delta function is broadened to a half-width of 0.1 eV at 1/e of its height. The conductivity is averaged over the axes. The structure is VASP's relaxed one, with no thermal motion, so the temperature enters only by the Fermi function. Spin–orbit coupling, localisation beyond the cell, and a real sample's impurities, voids and surfaces are left out.", "known_error": "It narrowly missed our bar on 93 measured amorphous metals with under 40% of Mn, Fe and Co. It was about 10% low on average, and the root-mean-square error of the logarithm was 26% (32% among films), against 53% for one constant. By a split made afterwards, the 71 that are based on transition metals give 21% against 28%, with 83% of clearly different pairs in the right order, where our bar is 85%. All ten that measure over 300 µΩ cm came out at 0.4 to 0.7 of that. Only one of the 93 held nitrogen, and none was a boride or phosphide of an early transition metal.", "at_300_k_microohm_cm": 176.0, "at_other_broadenings_microohm_cm": {"0.05 eV": 185.0, "0.2 eV": 163.0, "0.4 eV": 158.0}, "notes_on_the_results": {"cautions": ["Among the checked alloys that were calculated at 100 to 200 µΩ cm, one constant did as well as this method (22%), so a small difference from another such alloy may not be real."]}}, "density_of_states": {"method": "Our sums over the same levels, in r²SCAN without spin, by our plane-wave PAW DFT code, each broadened by exp(−x²/s²) with s = 0.15 eV, and counting both spins.", "known_error": "It wasn't checked against measurements. A measured Sommerfeld coefficient is larger than the bare one, by the electrons' coupling to vibrations and spins.", "at_the_fermi_level_per_ev_and_atom": 0.66}, "run_times": ["r²SCAN ground state and Kubo–Greenwood sums in our DFT code (99 atoms): 392 s on 16 vCPUs (AMD EPYC)."]}